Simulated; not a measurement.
{"formula": "V3Zn2N", "space_group": "P4_132", "property": "optical response and colour of a metal", "method": {"name": "r²SCAN", "program": "dft", "known_error": "In our tests on 21 metals, its reflectance near 633 nm missed the measured one by 4 percentage points in the median, but by 19 to 28 in copper, TiN and AuAl₂, and in an earlier test by 38 in VN."}, "notes": ["The spectrum is that of independent particles, without local fields or spin–orbit coupling. The free electrons' damping isn't calculated, but taken as 0.1 eV. The transitions between bands are smeared by 0.1 eV, and their lifetimes, which would smooth peaks and dips, are left out.", "A reflectance is a flat surface's at normal incidence, and the colour is that of its mirror reflection in daylight. They and ε are means over polarisations. The film is free-standing and has that mean ε, and the sunlight is AM1.5G. The sphere is far smaller than the wavelength, and a value for a range is a mean over photon energy."], "caution": "Some of these results are doubtful; see the notes after them.", "values": {"unscreened_plasma_energy_of_free_electrons_eV": null, "lowest_plasmon_eV": null, "interband_onset_eV": null, "reflectance_percent": {"450 nm": 53, "550 nm": 52, "633 nm": 56, "650 nm": 57}, "permittivity_at_633_nm": {"ε1": -0.77, "ε2": 22}, "interband_ε2": {"0.5 eV": 83, "0.75 eV": 48, "1 eV": 41, "1.25 eV": 39, "1.5 eV": 32, "2 eV": 21, "3 eV": 16, "5 eV": 11}, "plasmonic_quality_−ε1/ε2_at_633_nm": 0.03, "colour_CIELAB": {"L*": 77, "a*": 2, "b*": 0, "C*": 2}, "sunlight_absorbed_by_an_opaque_piece_percent": 42, "daylight_through_a_10_nm_film_percent": 22, "absorption_of_a_small_sphere_in_water_um2_per_um3": {"400 to 700 nm": 13, "700 to 1350 nm": 4.0}, "mean_interband_ε2_from_800_to_2500_nm": 45}, "structure": {"cell": {"a": 6.521}, "sites": [["V", "12d", 0.125, 0.2122, 0.4622], ["Zn", "8c", 0.0731, 0.0731, 0.0731], ["N", "4a", 0.375, 0.375, 0.375]], "relaxed_in": "r²SCAN", "starting_structure": "a calculated one from the Materials Project"}, "ground_state": {"method": "r²SCAN", "program": "dft", "energy_above_hull_meV_per_atom": 0, "magnetic_order": "none"}, "notes_on_the_results": {"notes": ["In this method it is a semimetal, whose few free carriers depend on how the Fermi level is smeared. Their plasma energy comes out about 1.4 eV, which is too rough to count as a value, and the plasmon gets none either.", "The mean ε₂ of the transitions between bands is already over 1 at 0.3 eV, the lowest energy that is looked at, so no onset is given.", "The absorption of a small sphere of it in water has no strong, clear peak between 0.5 and 5 eV, but rises to 48 μm² per μm³ by 5 eV. The sphere's plasmon needs ε₁ near −3.5 and a small ε₂."]}, "run_times": {"this_property": ["r²SCAN single point with independent-particle optics (24 atoms, 256 k-points, 150 empty bands): 33 min on 4 vCPUs (AMD EPYC)."]}}